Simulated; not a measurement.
{"formula": "ScNi15Zn4", "space_group": "P4/mmm", "property": "relaxed structure and formation energy", "method": {"name": "r²SCAN", "program": "dft", "known_error": "On magnetic metals in our tests, it missed measured formation enthalpies by 0.08 eV per atom and volumes by 2% on average. Its competing phases and elements may have used any of our builds. Put on one zero, their energies agreed within 0.13 meV per atom in nine of ten, but about one magnetic run in fifty ended in another state."}, "notes": ["A learned potential took the relaxation's first steps, and DFT finished it. No distortion of lower symmetry was looked for, except any that an order of spins or orbitals brings, so the crystal may be unstable against one.", "The hull is built from a list of measured and predicted phases of these elements, in the same method. Most of those were relaxed by a learned potential and then loosely by DFT, which in a few left the potential's cell as it was.", "In our tests the cohesive energies of 22 transition metals missed by 0.4 eV per atom on average, and a compound carries its elements' errors in proportion.", "The states at the Fermi level are averaged over about 0.1 eV.", "A label such as Ni1 counts that element's sites, in the structure's order.", "The formation energy is relative to hcp Sc (ferromagnetic in r²SCAN, unlike the real metal; the moments lower that metal by about 40 meV per Sc atom), ferromagnetic fcc Ni and hcp Zn.", "Our list of phases has no other structure of this formula, so none was compared.", "r²SCAN can give a metal moments that are too large, or that the real one lacks, and can choose the wrong order."], "values": {"formation_energy_eV_per_atom": -0.155, "energy_above_hull_meV_per_atom": 36, "cohesive_energy_eV_per_atom": 4.14, "band_gap_eV": 0.0, "states_at_fermi_level_per_eV_per_atom": 0.65, "unenhanced_sommerfeld_coefficient_mJ_per_K2_per_mol_of_atoms": 1.53, "density_g_per_cm3": 8.72, "volume_Å3_per_atom": 11.29, "magnetic_order": "ferromagnetic", "kind_of_order_is_decided_in_this_method": true, "net_moment_μB_per_formula_unit": 6.53, "dimensions_of_bonding": 3, "is_polar": false, "nearest_neighbours_Å": {"Ni–Ni": 2.48, "Ni–Zn": 2.48, "Sc–Ni": 2.53}, "neighbours": {"Sc": "12 Ni (4 at 2.53 and 8 at 2.61 Å) [cuboctahedron]", "Ni1": "4 Sc at 2.53 Å and 8 Ni at 2.61 Å [cuboctahedron]", "Ni2, Ni3 and Ni4": "8 Ni at 2.48 to 2.53 Å and 4 Zn at 2.49 to 2.53 Å [cuboctahedron]", "Ni5": "8 Ni (2 at 2.48, 4 at 2.53 and 2 at 2.61 Å), 2 Zn at 2.49 Å and 2 Sc at 2.61 Å [cuboctahedron]", "Ni6": "4 Zn (2 at 2.48 and 2 at 2.49 Å) and 8 Ni (2 at 2.49, 2 at 2.50 and 4 at 2.53 Å) [cuboctahedron]", "Zn1 and Zn2": "12 Ni at 2.48 to 2.53 Å [cuboctahedron]"}, "shortest_distances_of_other_pairs_Å": {"Zn–Zn": 3.46, "Sc–Sc": 3.57, "Sc–Zn": 3.65}, "lowest_mixture_of_other_formulas": [{"formula": "Ni", "share_of_atoms": 0.4}, {"formula": "NiZn", "space_group": "P4/mmm", "share_of_atoms": 0.3, "formation_energy_eV_per_atom": -0.254, "structure_is_from": "the Materials Project"}, {"formula": "ScNi4Zn", "space_group": "F-43m", "share_of_atoms": 0.3, "formation_energy_eV_per_atom": -0.384, "structure_is_by_analogy": true}], "energy_above_that_mixture_meV_per_atom": 36}, "structure": {"cell": {"a": 3.573, "c": 17.69}, "sites": [["Sc", "1a", 0, 0, 0], ["Ni", "1c", 0.5, 0.5, 0], ["Ni", "2e", 0, 0.5, 0.5], ["Ni", "2h", 0.5, 0.5, 0.2047], ["Ni", "2h", 0.5, 0.5, 0.402], ["Ni", "4i", 0, 0.5, 0.1078], ["Ni", "4i", 0, 0.5, 0.3036], ["Zn", "2g", 0, 0, 0.2061], ["Zn", "2g", 0, 0, 0.4018]], "relaxed_in": "r²SCAN", "before_relaxation": {"source": "a calculated one from the Alexandria database", "space_group": "P4/mmm", "cell": {"a": 3.615, "c": 17.945}, "sites": [["Sc", "1a", 0, 0, 0], ["Ni", "1c", 0.5, 0.5, 0], ["Ni", "2e", 0, 0.5, 0.5], ["Ni", "2h", 0.5, 0.5, 0.2044], ["Ni", "2h", 0.5, 0.5, 0.4018], ["Ni", "4i", 0, 0.5, 0.1073], ["Ni", "4i", 0, 0.5, 0.3033], ["Zn", "2g", 0, 0, 0.2056], ["Zn", "2g", 0, 0, 0.4016]]}}, "run_times": {"relaxation_and_ground_state": ["The learned potential PET-OMat, first guess at the structure, which DFT may not use (20 atoms): 15 s on 4 vCPUs (Intel Xeon).", "r²SCAN single point, 2 runs (20 atoms): 35 s (50 k-points, spin-polarised) and 46 s (256 k-points, light settings) on 4 vCPUs (Intel Xeon).", "r²SCAN single point, 31 runs (spin-polarised): from 10 s to 4.1 min (both of those: 20 atoms, 256 k-points, light settings) on 16 vCPUs, summing to 28 min.", "r²SCAN relaxation (20 atoms, 256 k-points, spin-polarised, 5 steps): 62 s on 16 vCPUs (Intel Xeon).", "r²SCAN single point, 21 runs (40 atoms, 128 k-points, spin-polarised, light settings): 12 to 37 min each on 32 vCPUs (Intel Xeon), summing to 9.1 h.", "r²SCAN single point (40 atoms, 128 k-points, spin-polarised, light settings): 5.5 min on 16 vCPUs (AMD EPYC).", "r²SCAN single point, with its SCF unconverged, 14 runs (40 atoms, 128 k-points, spin-polarised, light settings): 4.3 to 23 min each on 16 vCPUs, summing to 3.4 h.", "r²SCAN single point with band energies (20 atoms, 968 k-points, bands at 124 k-points, spin-polarised): 92 s on 16 vCPUs (Intel Xeon).", "Together these used 353 vCPU-hours."]}}